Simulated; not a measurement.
{"formula": "ScRuP", "space_group": "P-62m", "property": "surface energy and work function", "of": {"face": "(1 0 -1 0)", "termination": "Sc, with P at 0.43 Å beneath it as cut"}, "method": {"name": "r²SCAN on a slab", "program": "dft", "known_error": "In our r²SCAN tests, work functions were 0.2 eV too low on average and up to 0.7 (37 faces of 16 crystals), and five elements' mean surface energies within 21% of measurement; compounds' are untested."}, "notes": ["The surface stress is rough: in our test on one face of a metal, it went from 0.8 to 1.9 N/m with the mesh and the thickness.", "The cut breaks 16.9 Sc–P (2.68 Å), 16.9 Sc–Ru (2.90 Å), 16.9 Sc–Sc (3.43 Å) and 8.5 Ru–P (2.53 Å) bonds per nm², for the two new faces together.", "The slab is bare and stoichiometric. A learned potential (PET-OMat) chose its cut and starting positions, from which r²SCAN relaxed it. A reconstruction may have been missed, and no other thickness was tried."], "values": {"surface_energy_J_per_m2": 2.07, "work_function_eV": 3.56, "tensile_surface_stress_averaged_over_directions_N_per_m": 3.0, "outer_atoms_move_out_from_slab_middle_A": {"Sc": -0.08}}, "structure": {"cell": {"a": 6.54, "c": 3.618}, "sites": [["Sc", "3f", 0.41, 0, 0], ["Ru", "3g", 0.7569, 0, 0.5], ["P", "1a", 0, 0, 0], ["P", "2d", "1/3", "2/3", 0.5]], "relaxed_in": "r²SCAN", "starting_structure": "a calculated one from the Materials Project", "slab": {"atoms": 27, "thickness_A": 17.0, "surface_cell": {"a": 3.62, "b": 6.54, "gamma": 90.0}}}, "ground_state": {"method": "r²SCAN", "program": "dft", "energy_above_hull_meV_per_atom": 0, "magnetic_order": "none"}, "run_times": {"this_property": ["The learned potential PET-OMat, first guess at the structure, which DFT may not use (9 atoms): 10 s on 4 vCPUs (Intel Xeon).", "The learned potential PET-OMat, screening and relaxations of candidate slabs, 3 runs (at most 112 atoms): from 40 s (1 face) to 3.5 min (11 faces) on 16 vCPUs (AMD EPYC), summing to 5.1 min.", "r²SCAN relaxation in a fixed cell, 3 runs (cell with vacuum): from 57 s (27 atoms, 36 k-points, 5 steps) to 91 s (45 atoms, 25 k-points, 6 steps) on 16 vCPUs (AMD EPYC), summing to 3.5 min.", "r²SCAN single point, 3 runs (cell with vacuum): from 35 s (27 atoms, 81 k-points) to 86 s (45 atoms, 64 k-points) on 16 vCPUs (AMD EPYC), summing to 3.0 min.", "r²SCAN single point, 3 runs (9 atoms): from 29 s (1,458 k-points) to 1.9 min (1,620 k-points) on 4 vCPUs (AMD EPYC), summing to 4.1 min.", "Together these used 3.4 vCPU-hours.", "These runs were for 3 cuts of its faces together."]}}